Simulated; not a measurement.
{"formula": "FeRh", "space_group": "Pm-3m", "property": "surface energy and work function", "of": {"face": "(1 0 0)", "terminations": ["Fe, with Rh at 1.50 Å beneath it as cut", "Rh, with Fe at 1.50 Å beneath it as cut"]}, "method": {"name": "r²SCAN on a slab", "program": "dft", "known_error": "In our r²SCAN tests on four faces of Fe and Ni, work functions were 0.25 to 1.0 eV too low, and Fe's mean surface energy matched measurement; other magnets' are untested."}, "notes": ["The slab was started in the crystal's magnetic order, and no other was tried at the face.", "The surface stress is rough: in our test on one face of a metal, it went from 0.8 to 1.9 N/m with the mesh and the thickness.", "The moments are sizes, for each element's outermost atoms, however deep those lie. Each is within a sphere whose radius is about 0.4 of its atom's shortest bond, so a change in that bond at the face changes the value by that alone.", "The cut breaks 44.7 Fe–Rh (2.59 Å), 11.2 Fe–Fe (2.99 Å) and 11.2 Rh–Rh (2.99 Å) bonds per nm², for the two new faces together.", "The slab's two sides differ, so its energy and stress are their means, and any pair of numbers is in the order of the terminations.", "The slab is bare and stoichiometric. A learned potential (PET-OMat) chose its cut and starting positions, from which r²SCAN relaxed it, with its middle held. A reconstruction may have been missed, and no other thickness was tried.", "The remaining notes are on the crystal's structure and ground state.", "r²SCAN can give a metal moments that are too large, or that the real one lacks, and can choose the wrong order."], "caution": "The crystal's structure or ground state is in some doubt; see the notes after the results.", "structure": {"cell": {"a": 2.992}, "sites": [["Fe", "1a", 0, 0, 0], ["Rh", "1b", 0.5, 0.5, 0.5]], "relaxed_in": "r²SCAN", "starting_structure": "a measured one from the Crystallography Open Database", "slab": {"atoms": 10, "thickness_A": 15.0, "surface_cell": {"a": 2.99, "b": 2.99, "gamma": 90.0}}}, "values": {"mean_surface_energy_J_per_m2": 2.5, "work_function_eV": [3.57, 4.25], "mean_tensile_surface_stress_averaged_over_directions_N_per_m": 1.5, "outer_atoms_move_out_from_slab_middle_A": [{"Fe": -0.12}, {"Rh": -0.14}], "moment_within_spheres_of_topmost_atoms_μB": [{"Fe": 3.39, "Rh": 1.06}, {"Fe": 3.42, "Rh": 1.13}], "their_moment_within_spheres_in_the_crystal_μB": [{"Fe": 3.43, "Rh": 1.1}, {"Fe": 3.43, "Rh": 1.1}]}, "ground_state": {"method": "r²SCAN", "program": "dft", "energy_above_hull_meV_per_atom": 0, "magnetic_order": "ferromagnetic"}, "notes_on_the_results": {"notes": ["Another cut of this face gives 2.59 J/m².", "The remaining notes are on the crystal's structure and ground state.", "The ground state leaves out spin–orbit coupling, which is strong on Rh, and can change or remove the moments, and with them the order and any gap."]}, "run_times": {"this_property": ["The learned potential PET-OMat, first guess at the structure, which DFT may not use (2 atoms): 7 s on 4 vCPUs (AMD EPYC).", "The learned potential PET-OMat, screening and relaxations of candidate slabs, 3 runs (at most 96 atoms): from 21 s (1 face) to 42 s (7 faces) on 16 vCPUs, summing to 84 s.", "r²SCAN relaxation in a fixed cell, 2 runs (14 atoms, spin-polarised, cell with vacuum): 48 s (81 k-points, 5 steps) and 83 s (117 k-points, 4 steps) on 4 vCPUs.", "r²SCAN relaxation in a fixed cell, 3 runs (spin-polarised, cell with vacuum): from 21 s (10 atoms, 169 k-points, 4 steps) to 72 s (20 atoms, 91 k-points, 5 steps) on 16 vCPUs (AMD EPYC), summing to 2.7 min.", "r²SCAN single point, 4 runs (spin-polarised, cell with vacuum): from 29 s (14 atoms, 247 k-points) to 86 s (28 atoms, 104 k-points) on 16 vCPUs (AMD EPYC), summing to 3.9 min.", "r²SCAN single point, 6 runs (spin-polarised): from 19 s (2 atoms, 7,942 k-points) to 1.9 min (4 atoms, 3,952 k-points) on 4 vCPUs (AMD EPYC), summing to 4.9 min.", "Together these used 2.6 vCPU-hours.", "These runs were for 5 cuts of its faces together."]}}